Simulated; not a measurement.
{"formula": "Fe2P", "space_group": "P-62m", "property": "the elastic constants, and the bulk, shear and Young's moduli", "method": {"name": "small strains, starting from the crystal as relaxed in PBE+D3", "program": "our DFT code", "run_in": "PBE+D3", "as_run": ["Our DFT code strained the relaxed crystal, in PBE+D3."], "in_general": "The cell is strained slightly along each independent direction, its atoms are relaxed, and the elastic constants are read from the stresses, in the ground state's own method and magnetic order. The moduli are Hill's means for a dense polycrystal at 0 K. They say how a perfect crystal gives at first, and nothing of when it yields or breaks. Our DFT code, VASP or ABINIT gives the forces and stresses, and our own scripts fit the constants to them. Outside our DFT code they also relax the atoms, and they correct VASP's stress for its cutoff."}, "notes": ["Our DFT code strained the relaxed crystal, in PBE+D3."], "values": {"bulk_modulus_in_GPa": 223, "shear_modulus_in_GPa": 99, "Young's_modulus_in_GPa": 258}, "structure": {"cell": {"a": 5.74, "c": 3.396}, "sites": [["Fe", "3f", 0.41, 0, 0], ["Fe", "3g", 0.7429, 0, 0.5], ["P", "1a", 0, 0, 0], ["P", "2d", "1/3", "2/3", 0.5]], "relaxed_in": "PBE+D3", "starting_structure": "a measured one from the Crystallography Open Database"}, "notes_on_the_results": {"notes": ["Elastic constants in GPa (atoms relaxed under strains of about 2%, x along a and y in the plane of a and b): C₁₁ = 335, C₁₂ = 125, C₁₃ = 191, C₃₃ = 328, C₄₄ = 122.", "A polycrystal, by Hill's mean: bulk modulus 223 GPa, shear modulus 98.9 GPa, Young's modulus 258 GPa, Poisson's ratio 0.31."]}, "run_times": {"this_calculation": ["Our DFT code, PBE+D3 relaxation in a fixed cell for the elastic constants, 5 runs (9 atoms, 2,880 k-points, spin-polarised): from 42 s (3 steps) to 9.3 min (5 steps) on 16 vCPUs (AMD EPYC), summing to 20 min."]}}